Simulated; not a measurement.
{"material": "amorphous B₃₉Al₂₄Si₂₄P₁₃ oxide", "family": "silicate glasses and oxynitrides", "design": {"base": "B", "second": "Al", "second_percent": 24, "third": "Si", "third_percent": 24, "fourth": "P", "fourth_percent": 13, "nitrogen": 0}, "nominal_atomic_percent": {"Al": 8.73, "B": 14.18, "O": 63.64, "P": 4.73, "Si": 8.73}, "method": "One cell of this glass, which learned potentials quenched from the melt and DFT then relaxed. One cell's values scatter about the glass's. Springs kept the hot anions from pairing. So fast a quench leaves more disorder than a real glass has, and the composition may really crystallise or unmix. VASP then calculated the cells in r²SCAN+rVV10 at one k-point, without spin. A cell counts as relaxed if no force is over 0.15 eV/Å. A learned potential proposes how the ions follow a strain or a field, and directions in which it slides are pinned. That can leave one cell's modulus a fifth too high. The moduli are Voigt's averages, an upper bound. Neighbours are counted within 1.32 times the cation's usual distance to its three nearest anions, and their means are over the cations. The mean bond length averages each kind of bond's median. The formation energy is from the elements' crystals and molecules, whose runs had their own cutoff and k-meshes, with no correction. The electrons' responses are plain r²SCAN's. The spectrum is of independent electrons on a finer mesh, with the empty bands raised by HSE06's shift. Tauc's line is fitted where α is 30,000 to 200,000 per cm, and no gap is given where it ends well below the cells' lowest transitions. The index is at 633 nm, from ε∞ in a finite field, with that spectrum's dispersion.", "check_against_measurements": {"summary": "Against measurements on dense films and bulk glasses of oxides and oxynitrides, this method's mean error, and its root-mean-square error in a change, were: density 1% low and 5% (45 cases); Young's modulus 18% low and 21% (29 cases); index 1% high and 3% (34 cases); dielectric constant κ 3% low and 37% (76 cases); Tauc gap 13% low and 23% (31 cases, and 1 with no value). Over amorphous materials of all sorts, they were 1% high and 2% for 50 bond lengths, and 1% high and 13% for 53 coordination numbers. No formation energy or thermal conductivity was compared.", "properties": {"density": {"bar": "met", "least_change_taken_as_resolved": "12%"}, "Young's modulus": {"bar": "missed, with an error in a change of 21% (23% among films), against a bar of 11% and 64% for predicting no change", "least_change_taken_as_resolved": "26%"}, "refractive index": {"bar": "missed, with an error in a change of 4.1% among films, against a bar of 3.5% and 19% for predicting no change", "least_change_taken_as_resolved": "7%"}, "dielectric constant κ": {"bar": "missed, with an error in a change of 37% (45% among films), against a bar of 15% and 90% for predicting no change", "least_change_taken_as_resolved": "57%"}, "Tauc gap": {"bar": "missed, with an error in a change of 23%, against a bar of 9% and 39% for predicting no change", "least_change_taken_as_resolved": "26%"}, "mean bond length": {"bar": "missed, with an error in a change of 2.7% among films, against a bar of 2% and 22% for predicting no change", "least_change_taken_as_resolved": "4%"}, "mean coordination number": {"bar": "missed, with an error in a change of 13% (15% among films), against a bar of 10% and 69% for predicting no change", "least_change_taken_as_resolved": "17%"}}}, "atoms_in_the_cell": {"Al": 9, "B": 14, "O": 65, "P": 5, "Si": 9}, "density_g_per_cm3": 2.155, "youngs_modulus_gpa": 41.662, "mean_coordination": 3.676, "mean_bond_length_angstrom": 1.57, "formation_energy_ev_per_atom": -2.743, "static_dielectric_constant": 4.377, "refractive_index": 1.477, "tauc_gap_ev": 7.235, "bulk_modulus_gpa": 24.532, "shear_modulus_gpa": 17.117, "electronic_dielectric_constant": 2.159, "hse06_gap_between_levels_at_gamma_ev": 6.503, "failures": [], "structure_from_the_learned_potential": {"cubic_cell_side_angstrom": 11.222, "positions_angstrom": {"Al": [[2.828, 5.532, 5.742], [10.442, 2.15, 5.905], [2.653, 4.469, 11.117], [8.403, 5.455, 3.735], [6.882, 3.486, 2.531], [1.511, 0.193, 10.825], [11.096, 1.742, 1.208], [3.085, 9.355, 6.977], [10.216, 10.251, 6.303]], "B": [[2.093, 0.007, 2.433], [6.446, 10.601, 8.152], [8.124, 4.835, 9.614], [1.771, 3.169, 6.544], [9.82, 3.034, 3.288], [1.001, 8.533, 10.621], [1.596, 7.416, 7.635], [9.071, 7.701, 2.104], [2.802, 9.276, 1.091], [10.699, 1.043, 9.716], [11.023, 9.842, 9.012], [0.513, 4.277, 1.852], [8.846, 0.703, 0.188], [6.786, 6.256, 8.117]], "O": [[0.962, 2.257, 6.266], [5.66, 0.418, 7.743], [7.021, 1.31, 5.523], [4.317, 7.858, 9.942], [0.647, 9.611, 3.598], [9.996, 8.728, 2.206], [10.524, 1.87, 8.616], [8.927, 7.086, 3.311], [6.086, 9.8, 9.175], [9.673, 3.398, 6.829], [2.034, 0.333, 3.783], [4.405, 5.506, 5.096], [10.142, 5.117, 4.422], [8.908, 3.715, 9.581], [7.928, 1.89, 8.007], [7.124, 5.491, 4.833], [0.367, 1.633, 10.758], [5.9, 7.064, 0.687], [3.58, 3.045, 10.742], [3.895, 2.054, 8.493], [2.604, 9.485, 5.222], [7.57, 5.261, 10.785], [10.369, 2.241, 4.173], [2.905, 10.216, 2.057], [0.436, 11.056, 9.396], [9.439, 0.647, 6.22], [8.442, 7.318, 0.982], [3.151, 0.601, 10.407], [9.746, 9.167, 5.034], [1.79, 9.549, 0.068], [1.308, 0.64, 1.503], [10.756, 3.275, 2.122], [6.671, 2.639, 1.032], [2.313, 6.915, 6.612], [7.761, 5.342, 8.399], [3.538, 8.186, 1.131], [7.192, 5.245, 2.157], [4.601, 8.639, 7.418], [10.526, 5.816, 10.33], [5.943, 3.643, 6.228], [9.49, 1.107, 1.317], [4.41, 1.641, 5.812], [0.229, 7.274, 4.153], [1.404, 7.247, 10.675], [5.504, 1.523, 10.343], [8.576, 3.574, 3.212], [5.234, 0.528, 1.444], [7.613, 10.545, 7.416], [0.636, 6.645, 8.307], [10.333, 9.692, 7.906], [0.579, 10.883, 5.742], [1.507, 3.88, 1.1], [2.6, 4.079, 6.776], [11.094, 8.874, 9.993], [3.751, 5.691, 0.32], [7.468, 0.45, 0.187], [0.364, 5.522, 2.422], [9.478, 0.498, 10.234], [3.106, 11.067, 7.319], [1.664, 4.973, 9.781], [1.455, 5.165, 4.618], [1.787, 8.707, 7.981], [5.827, 2.829, 3.724], [6.622, 7.353, 8.89], [5.932, 6.096, 7.091]], "P": [[1.503, 10.353, 4.667], [6.191, 1.236, 0.602], [0.22, 5.757, 3.98], [0.624, 6.105, 9.773], [4.005, 1.805, 10.015]], "Si": [[7.254, 6.211, 0.81], [4.372, 7.14, 0.177], [10.519, 8.606, 3.763], [4.222, 0.947, 7.265], [5.855, 5.198, 5.746], [5.794, 2.367, 5.259], [9.243, 2.822, 8.273], [5.36, 8.379, 8.804], [7.874, 0.827, 6.8]]}}, "structure_relaxed_by_dft": {"cubic_cell_side_angstrom": 11.238, "positions_angstrom": {"Al": [[2.819, 5.533, 5.763], [10.459, 2.137, 5.905], [2.658, 4.466, 11.14], [8.411, 5.454, 3.731], [6.902, 3.494, 2.521], [1.517, 0.198, 10.844], [11.116, 1.738, 1.216], [3.08, 9.39, 7.0], [10.22, 10.26, 6.309]], "B": [[2.101, 0.011, 2.44], [6.456, 10.625, 8.172], [8.131, 4.843, 9.618], [1.764, 3.174, 6.553], [9.833, 3.032, 3.292], [1.007, 8.548, 10.636], [1.593, 7.426, 7.658], [9.084, 7.706, 2.096], [2.814, 9.298, 1.088], [10.714, 1.045, 9.724], [11.036, 9.856, 9.028], [0.529, 4.272, 1.864], [8.853, 0.706, 0.174], [6.779, 6.267, 8.117]], "O": [[0.962, 2.266, 6.242], [5.668, 0.429, 7.765], [7.037, 1.314, 5.53], [4.323, 7.88, 9.966], [0.668, 9.603, 3.608], [10.022, 8.728, 2.211], [10.556, 1.883, 8.623], [8.947, 7.069, 3.296], [6.094, 9.824, 9.198], [9.702, 3.399, 6.824], [2.025, 0.319, 3.801], [4.393, 5.471, 5.105], [10.161, 5.105, 4.412], [8.938, 3.736, 9.576], [7.948, 1.905, 8.006], [7.121, 5.491, 4.822], [0.362, 1.632, 10.781], [5.901, 7.059, 0.685], [3.591, 3.056, 10.749], [3.913, 2.065, 8.511], [2.599, 9.501, 5.248], [7.59, 5.272, 10.793], [10.354, 2.222, 4.178], [2.912, 10.239, 2.057], [0.436, 11.069, 9.42], [9.457, 0.644, 6.231], [8.444, 7.338, 0.972], [3.154, 0.619, 10.42], [9.764, 9.182, 5.033], [1.799, 9.567, 0.063], [1.316, 0.651, 1.511], [10.787, 3.27, 2.141], [6.678, 2.638, 1.031], [2.297, 6.909, 6.632], [7.745, 5.342, 8.404], [3.545, 8.203, 1.136], [7.213, 5.247, 2.142], [4.591, 8.672, 7.448], [10.562, 5.821, 10.379], [5.97, 3.646, 6.242], [9.506, 1.108, 1.304], [4.427, 1.659, 5.828], [0.22, 7.269, 4.164], [1.415, 7.258, 10.692], [5.507, 1.53, 10.365], [8.59, 3.58, 3.201], [5.244, 0.537, 1.444], [7.623, 10.571, 7.43], [0.64, 6.647, 8.348], [10.346, 9.723, 7.917], [0.568, 10.887, 5.744], [1.521, 3.874, 1.106], [2.59, 4.084, 6.802], [11.111, 8.881, 10.009], [3.737, 5.706, 0.317], [7.469, 0.461, 0.181], [0.389, 5.519, 2.439], [9.475, 0.511, 10.225], [3.107, 11.104, 7.323], [1.666, 4.976, 9.807], [1.446, 5.172, 4.646], [1.783, 8.724, 7.996], [5.854, 2.844, 3.729], [6.615, 7.368, 8.889], [5.926, 6.108, 7.083]], "P": [[1.5, 10.358, 4.679], [6.198, 1.24, 0.599], [0.22, 5.756, 3.99], [0.635, 6.11, 9.808], [4.012, 1.816, 10.032]], "Si": [[7.266, 6.221, 0.799], [4.37, 7.153, 0.183], [10.545, 8.612, 3.77], [4.235, 0.958, 7.28], [5.856, 5.2, 5.747], [5.814, 2.373, 5.264], [9.271, 2.833, 8.274], [5.361, 8.406, 8.827], [7.893, 0.833, 6.806]]}}, "run_times": ["melt and quench on the learned potential PET-MAD-S 1.6 (with VASP's single points, to correct its pressure), 6 runs (99 to 102 atoms): 3,291 to 8,667 s each on 4 vCPUs (AMD EPYC, Intel Xeon).", "r²SCAN+rVV10 relaxation in VASP, 6 runs (99 to 102 atoms): 279 to 1,005 s each on 16 vCPUs (AMD EPYC, Intel Xeon).", "r²SCAN response to a field in VASP, 4 runs (99 to 102 atoms): 610 to 2,086 s each on 16 vCPUs (AMD EPYC, Intel Xeon).", "r²SCAN response to a field in VASP (again, by damped steps, as the Born charges had missed their sum rule), 3 runs (101 to 102 atoms): 2,208 to 2,719 s each on 16 vCPUs (AMD EPYC).", "r²SCAN+rVV10 force constants in VASP, 4 runs (99 to 102 atoms): 442 to 895 s each on 16 vCPUs (AMD EPYC, Intel Xeon).", "r²SCAN+rVV10 elastic constants in VASP, 6 runs (99 to 102 atoms): 895 to 1,232 s each on 16 vCPUs (AMD EPYC, Intel Xeon).", "HSE06 levels in VASP, 4 runs (99 to 102 atoms): 123 to 436 s each on 16 vCPUs (AMD EPYC, Intel Xeon).", "r²SCAN optical spectrum in VASP, 4 runs (99 to 102 atoms): 363 to 629 s each on 16 vCPUs (AMD EPYC, Intel Xeon)."]}